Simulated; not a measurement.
{"formula": "Cs2Mg3AcF12", "space_group": "R-3m", "property": "relaxed structure and formation energy", "method": {"name": "r²SCAN", "program": "dft", "known_error": "On oxides and halides in our tests, it missed measured formation enthalpies by 0.07 eV per atom and volumes by 1% on average."}, "notes": ["A learned potential took the relaxation's first steps, and DFT finished it. No distortion of lower symmetry was looked for, except any that an order of spins or orbitals brings, so the crystal may be unstable against one.", "The values with spin–orbit coupling rest on a further run, with no atom moved and the spins started along c. All the others leave it out.", "The hull is built from a list of measured and predicted phases of these elements, in the same method. Most of those were relaxed by a learned potential and then loosely by DFT, which in a few left the potential's cell as it was.", "The states at the Fermi level are averaged over about 0.1 eV.", "A label such as F1 counts that element's sites, in the structure's order.", "The formation energy is relative to bcc Cs, hcp Mg, fcc Ac and F₂ molecules.", "Our list of phases has no other structure of this formula, so none was compared.", "Actinium has no stable isotope, so this crystal is radioactive.", "r²SCAN can give a metal moments that are too large, or that the real one lacks, and can choose the wrong order."], "caution": "Some of these results are doubtful; see the notes after them.", "structure": {"cell": {"a": 7.573, "c": 17.49}, "sites": [["Cs", "6c", 0, 0, 0.3947], ["Mg", "9d", 0.5, 0, 0.5], ["Ac", "3a", 0, 0, 0], ["F", "18h", 0.1216, 0.8784, 0.1497], ["F", "18h", 0.1579, 0.8421, 0.7207]], "relaxed_in": "r²SCAN", "before_relaxation": {"source": "a calculated one from the Alexandria database", "space_group": "R-3m", "cell": {"a": 7.691, "c": 17.869}, "sites": [["Cs", "6c", 0, 0, 0.3919], ["Mg", "9d", 0.5, 0, 0.5], ["Ac", "3a", 0, 0, 0], ["F", "18h", 0.1221, 0.8779, 0.1526], ["F", "18h", 0.1618, 0.8382, 0.7212]]}}, "values": {"formation_energy_eV_per_atom": -3.55, "energy_above_hull_meV_per_atom": 61, "cohesive_energy_eV_per_atom": 4.69, "band_gap_eV": 0.0, "states_at_fermi_level_per_eV_per_atom": 0.59, "unenhanced_sommerfeld_coefficient_mJ_per_K2_per_mol_of_atoms": 1.38, "density_g_per_cm3": 4.55, "volume_Å3_per_atom": 16.09, "magnetic_order": "ferromagnetic", "kind_of_order_is_decided_in_this_method": false, "net_moment_μB_per_formula_unit": 1.0, "formation_energy_with_spin_orbit_eV_per_atom": -3.549, "band_gap_with_spin_orbit_eV": 0.0, "states_at_fermi_level_with_spin_orbit_per_eV_per_atom": 0.7, "dimensions_of_bonding": 3, "is_polar": false, "nearest_neighbours_Å": {"Mg–F": 1.97, "Ac–F": 2.49, "Cs–F": 2.89}, "neighbours": {"Cs": "9 F (3 at 2.89, 3 at 3.18 and 3 at 3.51 Å) [6 more F at 3.79 Å]", "Mg": "6 F (2 at 1.97 and 4 at 1.98 Å) [MgF₆ octahedron, angles 84 to 96°]", "Ac": "12 F (6 at 2.49 and 6 at 3.07 Å)", "F1": "2 Mg at 1.98 Å (146° apart), 1 Ac at 3.07 Å and 2 Cs at 3.18 and 3.51 Å", "F2": "1 Mg at 1.97 Å, 1 Ac at 2.49 Å and 1 Cs at 2.89 Å"}, "shortest_distances_of_other_pairs_Å": {"Mg–Ac": 3.64, "Cs–Cs": 3.68, "Mg–Mg": 3.79}, "lowest_mixture_of_other_formulas": [{"formula": "Cs7Mg6F19", "space_group": "C2/m", "share_of_atoms": 0.381, "formation_energy_eV_per_atom": -3.472, "structure_is_by_analogy": true}, {"formula": "MgF2", "space_group": "P4_2/mnm", "share_of_atoms": 0.286, "formation_energy_eV_per_atom": -3.835, "structure_is_from": "the Materials Project"}, {"formula": "AcF3", "space_group": "P6_3cm", "share_of_atoms": 0.222, "formation_energy_eV_per_atom": -4.577, "structure_is_by_analogy": true}, {"formula": "CsF3", "space_group": "R-3m", "share_of_atoms": 0.111, "formation_energy_eV_per_atom": -1.58, "structure_is_from": "our own calculations"}], "energy_above_that_mixture_meV_per_atom": 61}, "notes_on_the_results": {"notes": ["Through its 6 F, Mg shares faces with 2 Ac, and corners with 4 Mg (Mg–F–Mg 146°). Through its 12 F, Ac shares faces with 6 Mg. That count leaves out Cs.", "The magnetic order is undecided, since a rougher run with opposed spins, which are slight within the atomic spheres, ended near or below parallel spins and wasn't followed up.", "Its Fermi level lies less than 0.1 eV below a gap of about 7.9 eV, with 1 hole between them for every 18 atoms. The crystal's carriers and moments are those of holes in its anions' p bands. A functional without exact exchange spreads such holes too far, and so can a hybrid on the same symmetric structure. A real crystal would probably trap them, on single anions or in bonds between two, and not be a magnetic metal."]}, "run_times": {"relaxation_and_ground_state": ["The learned potential PET-MAD, first guess at the structure, which DFT may not use (18 atoms): 13 s on 4 vCPUs (AMD EPYC).", "r²SCAN single point, 7 runs (18 atoms): from 19 s (98 k-points, light settings) to 2.9 min (98 k-points, spin-polarised, light settings) on 4 vCPUs (Intel Xeon), summing to 9.6 min.", "r²SCAN single point, 5 runs: from 7 s (18 atoms, 7×7×7 k-mesh) to 2.6 min (18 atoms, 98 k-points, spin-polarised, light settings) on 16 vCPUs, summing to 3.4 min.", "r²SCAN relaxation (18 atoms, 5×5×5 k-mesh, spin-polarised, 7 steps): 2.1 min on 16 vCPUs (Intel Xeon).", "r²SCAN single point with band energies, 2 runs (18 atoms, 7×7×7 k-mesh, spin-polarised): 30 s (bands at 101 k-points) and 63 s (bands at 28 k-points) on 16 vCPUs.", "r²SCAN single point with density of states (18 atoms, 4×4×4 k-mesh, 8×8×8 k-mesh for the density of states, spin-polarised): 16 s on 16 vCPUs (AMD EPYC).", "r²SCAN+SOC single point with density of states (18 atoms, 4×4×4 k-mesh, 8×8×8 k-mesh for the density of states): 88 s on 16 vCPUs (AMD EPYC).", "Together these used 3.0 vCPU-hours."]}}